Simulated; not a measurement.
{"formula": "YSc2Se", "space_group": "Cmcm", "property": "orbital make-up of the electronic states", "method": {"name": "r²SCAN, with Löwdin's projections of the states", "program": "our DFT code", "known_error": "In our tests on 61 crystals, our DFT code and VASP agreed within 0.05 eV on a centre and 1 point on a share nine times in ten, but another choice of orbitals often changes a share by 10 to 60% of itself, and typically moves a centre by 0.1 eV, or by 0.3 for an early metal's d and 0.7 for a metal's p."}, "notes": ["Our DFT code projects the states on free atoms' orbitals, made orthogonal by Löwdin's method, and our own script averages over energy, so counts and shares are approximate.", "A shell's centre is the mean energy of the middle 80% of its filled states, over all its element's atoms, and its marks are the means around their 10% and 90% points. Its count includes its share of the bonds, so a formally empty shell has one too.", "Energies are from the Fermi level, and states are counted down to −17 eV. A shell may have gaps between its marks, so its centre is a mean and needn't be a level. Weight in a distant band can pull a mark far out, and the centre too.", "Densities of states are of both spins, and are converged to about 5%, except beside narrow peaks and in dips. Those at the Fermi level are averaged over about 0.1 eV, so beside a steep edge they take in its tail.", "The rest of the states lies in shells that aren't named, such as most elements' outer s, or in no orbital, as between the atoms. Most metals' empty p shells aren't projected on, so their neighbours' counts and shares take in part of that weight.", "The d shells of Y and Sc are wide enough to take in part of the neighbours' states, so their weight in the filled states and at the Fermi level can be too high.", "These states are calculated without spin–orbit coupling, which would split Se 4p."], "caution": "The crystal's structure or ground state is in some doubt; see the notes after the results.", "values": {"filled_shells": {"Y 4d": {"electrons_per_atom": 2.2, "centre_eV": -1.4, "lower_mark_eV": -5.9, "upper_mark_eV": -0.3}, "Sc 3d": {"electrons_per_atom": 1.9, "centre_eV": -1.18, "lower_mark_eV": -5.2, "upper_mark_eV": -0.2}, "Se 4p": {"electrons_per_atom": 4.6, "centre_eV": -5.13, "lower_mark_eV": -6.0, "upper_mark_eV": -3.6}}, "states_at_the_fermi_level_per_eV_per_atom": 0.64, "mean_states_per_eV_per_atom_in_ranges_from_the_fermi_level": {"−1.5 to 0 eV": 0.94, "−0.3 to 0 eV": 0.81, "0 to 0.3 eV": 0.83, "0 to 1.5 eV": 0.89}, "shares_at_the_fermi_level_percent": {"Sc 3d": 65, "Y 4d": 22, "Se 4p": 2, "the rest": 11}, "states_at_the_fermi_level_per_eV_per_atom_of_its_element": {"Y 4d": 0.56, "Sc 3d": 0.84, "Se 4p": 0.042}}, "structure": {"cell": {"a": 3.783, "b": 11.133, "c": 8.796}, "sites": [["Y", "4c", 0, 0.0587, 0.25], ["Sc", "8f", 0, 0.3579, 0.045], ["Se", "4c", 0, 0.7669, 0.25]], "relaxed_in": "r²SCAN", "starting_structure": "a calculated one from the Alexandria database"}, "ground_state": {"method": "r²SCAN", "program": "our DFT code", "energy_above_hull_meV_per_atom": 102, "magnetic_order": "ferromagnetic", "kind_of_order_is_decided_in_this_method": false}, "notes_on_the_results": {"notes": ["Within 1.5 eV of the Fermi level the density of states, per eV and atom and averaged over about 0.1 eV, is highest (1.56) at −0.55 eV. It stays above half of that from −1.08 to −0.18 eV. Within 1.5 eV of the Fermi level it is lowest (0.42) at −1.30 eV.", "The remaining notes are on the crystal's structure and ground state.", "The magnetic order is undecided, since a rougher run with opposed spins, which are slight within the atomic spheres, ended near or below parallel spins and wasn't followed up. DFT often gives a metal weak moments that the real one lacks, so this one's may not be real."]}, "run_times": {"this_property": ["Our DFT code, r²SCAN single point with density of states (8 atoms, 400 k-points, 2,592-point k-mesh for the density of states, spin-polarised): 81 s on 16 vCPUs (AMD EPYC)."]}}